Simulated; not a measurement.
{"formula": "CsCaYCl6", "space_group": "P312", "property": "effective masses", "method": {"name": "r²SCAN+rVV10 without spin–orbit coupling or phonons, as the bare bands' conductivity masses, averaged over each edge's carriers at 300 K", "program": "The DFT code and BoltzTraP2 26.3.1"}, "notes": ["A carrier's mass is the harmonic mean over directions.", "The distance to the next band is the least at one k-point, among the states within 0.1 eV of the edge.", "Coordinates of k are in the reciprocal axes of the conventional cell.", "The remaining notes are on the crystal's structure and ground state.", "The gap of a halide in r²SCAN+rVV10 is typically 25 to 35% too narrow, by our tests."], "caution": "Some of these results are doubtful; see the notes after them.", "structure": {"cell": {"a": 7.054, "c": 7.351}, "sites": [["Cs", "1a", 0, 0, 0], ["Ca", "1d", "1/3", "2/3", 0.5], ["Y", "1f", "2/3", "1/3", 0.5], ["Cl", "6l", 0.3849, 0.0089, 0.7083]], "relaxed_in": "r²SCAN+rVV10", "starting_structure": "a calculated one from the Alexandria database"}, "values": {"electron_mass_mₑ": 5.7, "electron_masses_by_direction_mₑ": {"in the ab plane": 4.6, "along c": 11}, "electron_density_of_states_mass_mₑ": 7.7, "effective_density_of_conduction_states_at_300_K_per_cm3": 5.4e+20, "conduction_bottom_at": "H", "distance_to_the_next_conduction_band_eV": 0.0, "hole_mass_mₑ": 8.4, "hole_masses_by_direction_mₑ": {"in the ab plane": 8.3, "along c": 8.7}, "hole_density_of_states_mass_mₑ": 14, "effective_density_of_valence_states_at_300_K_per_cm3": 1.4e+21, "valence_top_at": "near k = (0.33, 0.33, 0.13)", "distance_to_the_next_valence_band_eV": 0.0}, "ground_state": {"method": "r²SCAN+rVV10", "program": "dft", "energy_above_hull_meV_per_atom": 38, "magnetic_order": "none"}, "notes_on_the_results": {"notes": ["HSE06 puts the valence top at L, so the holes' masses may differ from these."], "on_the_method": {"known_error": "We have no test on bands as narrow as its electrons' and holes', whose masses depend strongly on the functional, and whose real carriers often hop as small polarons."}}, "run_times": {"this_property": ["r²SCAN+rVV10 single point with band energies, 3 runs (9 atoms, 48 k-points): from 6 s (bands at 1 k-point) to 19 s (bands at 33 k-points) on 4 vCPUs (AMD EPYC), summing to 37 s.", "r²SCAN+rVV10 single point with band energies, 3 runs (9 atoms, 48 k-points): from 9 s (bands at 186 k-points) to 20 s (bands at 320 k-points) on 16 vCPUs (AMD EPYC), summing to 49 s.", "BoltzTraP2, band interpolation and Boltzmann transport (9 atoms, 12 bands, 224 irreducible k-points): 7 s on 4 vCPUs (Intel Xeon).", "Together these used 16 vCPU-minutes."]}}